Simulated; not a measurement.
{"formula": "C3H8CoN2O6", "space_group": "P2_12_12_1", "property": "altermagnetism and spin splitting", "method": {"name": "r²SCAN+U+rVV10 (U = 2.3 eV on Co)", "program": "dft", "known_error": "Its classing of a given order agreed with a second analysis for all 137 antiferromagnets in our tests, and r²SCAN overstated the largest splitting by 40% in the one metal that we set against photoemission (Yang et al., arXiv:2405.12575)."}, "notes": ["The remaining notes are on the crystal's structure and ground state.", "In our tests on oxides, the gap in r²SCAN with a U missed measured ones by 0.5 eV on average, and was about as often too wide as too narrow.", "r²SCAN+U+rVV10 can choose the wrong magnetic order, or give one to a crystal that really has none."], "structure": {"cell": {"a": 7.223, "b": 7.933, "c": 13.816}, "sites": [["N", "4a", 0.1877, 0.2129, 0.4609], ["N", "4a", 0.2313, 0.6843, 0.0363], ["H", "4a", 0.0081, 0.9901, 0.7827], ["H", "4a", -0.0012, 0.3295, 0.0089], ["H", "4a", 0.0222, 0.9203, 0.1932], ["H", "4a", 0.087, 0.689, 0.0388], ["H", "4a", 0.2461, 0.0957, 0.4639], ["H", "4a", 0.2333, 0.2651, 0.3978], ["H", "4a", 0.2134, 0.2799, 0.6025], ["H", "4a", 0.226, 0.4379, 0.5205], ["Co", "4a", 0.2384, 0.2835, 0.836], ["C", "4a", 0.0002, 0.9791, 0.265], ["C", "4a", 0.0098, 0.0596, 0.7138], ["C", "4a", 0.0126, 0.6936, 0.5057], ["O", "4a", 0.0755, 0.4989, 0.8572], ["O", "4a", 0.0835, 0.1303, 0.9281], ["O", "4a", 0.0892, 0.9228, 0.3358], ["O", "4a", 0.0975, 0.1971, 0.7114], ["O", "4a", 0.1123, 0.5989, 0.2287], ["O", "4a", 0.123, 0.6089, 0.4542]], "relaxed_in": "r²SCAN+U+rVV10 (U = 2.3 eV on Co)", "starting_structure": "a measured one from the Crystallography Open Database"}, "values": {"is_altermagnet": true, "largest_spin_moment_within_a_sphere_μB": 2.62, "wave_type": "d", "mean_splitting_in_the_top_1_eV_of_filled_states_eV": 0.012, "mean_splitting_in_the_bottom_1_eV_of_empty_states_eV": 0.003, "largest_splitting_in_those_filled_states_eV": 0.074, "is_clearly_below_other_sorts_of_order": true, "best_other_order_less_best_altermagnet_meV_per_magnetic_atom": 1.0}, "ground_state": {"method": "r²SCAN+U+rVV10", "program": "dft", "energy_above_hull_meV_per_atom": 172, "magnetic_order": "antiferromagnetic"}, "notes_on_the_results": {"notes": ["In the calculated order, spins are opposed in all of the Co–Co pairs at 5.77 Å and in all at 5.82 Å. The real crystal's pattern can be another.", "It is an altermagnet, of d-wave type. No translation or inversion takes one spin's atoms to the other's, but a twofold screw rotation does. So the two spins' bands are split, with a sign that changes across two surfaces through Γ. Of the orders that were searched, the best that isn't an altermagnet lies 2.1 meV per Co higher. That compares the best order of each sort on the structure and k-points of the search's rougher runs, and so leaves out what each gains by relaxing. An order that alternates from cell to cell is no altermagnet. For each of the 7 distinct ways to double the cell, the one that is most like this order was also run, with no atom moved from this order's own relaxed structure. The lowest of those, which alternates across the (001) planes, lies 1 meV per Co higher. The energy that is given for the best other order counts the lowest of the doubled cells too.", "The splittings leave out spin–orbit coupling, and are between each band and the same band of the other spin at its k-point. A mean splitting is over a mesh of 251 k-points that is skewed to keep off the planes where symmetry allows no splitting. The largest splitting found in the top 1 eV of the filled states is 0.074 eV, between −0.39 and −0.31 eV from the valence top, at a point near k = (0.35, 0.26, 0). Bands are paired in order of energy, which understates a splitting where they cross. Here k is in the reciprocal axes of the conventional cell."]}, "run_times": {"this_property": ["r²SCAN+U+rVV10 single point with band energies (80 atoms, 48 k-points, bands at 125 k-points, spin-polarised): 3.9 min on 16 vCPUs (AMD EPYC).", "r²SCAN+U+rVV10 single point, 8 runs (spin-polarised): from 62 s (80 atoms, 32 k-points) to 1.8 min (160 atoms, 16 k-points) on 16 vCPUs (AMD EPYC), summing to 11 min.", "Together these used 4.1 vCPU-hours."]}}